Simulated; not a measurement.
{"property": "formation energy and charge levels of a defect in a 2D semiconductor or insulator", "host": "monolayer MoS₂ (2H)", "formula": "MoS2", "defect": "Ge on a site of S", "symbol": "Ge_S", "series": ["Atoms on a site of S, in monolayer MoS₂, with what is put in changing", "Monolayers with Ge on the site of an anion, with the host changing", "Ge_S in monolayer MoS₂, with the biaxial strain changing"], "method": "Plane-wave PAW DFT in our DFT code, on a free-standing monolayer that repeats only in its plane, with no symmetry and no vibrations. r²SCAN+rVV10 made 80 rough relaxations in a cell of 48 sites at one k-point, from different sites, remade bonds, random moves and net spins, and from the lowest neutral shapes among 120 relaxations in the learned potential PET-MAD and in another. r²SCAN+rVV10 relaxed the lowest few at each charge in the main cell of 108 sites at Γ, and HSE06, which has no dispersion here, relaxed the lowest few of those, and each charge's shape at the next. r²SCAN+rVV10 also tried HSE06's lowest. rev-vdW-DF2 relaxed only r²SCAN+rVV10's lowest, or failing that HSE06's. Each of these three functionals has its own lattice, which is held. Forces were brought under 0.025 eV/Å. The charges from −2 to +2 were tried. The screened hybrid is a single point on HSE06's structure. It is r²SCAN with a share of exact exchange that follows the sheet's calculated screening, from 6% at short range to 100% at long range. Spin–orbit coupling is only in the values that name it, which are single points with any moment along the normal. Each listed charge's lowest state in the main cell was tested by our DFT code's search for lower electronic states. A charged cell is corrected to a lone defect by our own form of the dielectric-slab correction (after Komsa and others, Phys. Rev. X 4, 031044), with r²SCAN+rVV10's static polarisabilities and the far atoms' potentials. The large cell has 243 sites.", "lab_check_and_known_error": "This kind missed its lab check for levels, sites and ionisation energies, and passed it for the type of doping. The levels were measured by tunnelling in Mo and W dichalcogenides on substrates, while these sheets are free, and are themselves uncertain by 0.1 to 0.35 eV. With spin–orbit shifts added, HSE06's one-electron levels missed 21 measured depths by 0.30 eV on average (14% of the gap, against a mark of 10%), mostly by being shallower, and ordered 87% of clearly different pairs rightly. Its charge transition levels missed 12 by 0.29 eV (15%), the screened hybrid's by 0.27 (14%), and both ordered only 55% rightly. HSE06 had the measured type of doping in 24 of 26 cases, and the site, shape or spin in 10 of 14, some of them measured on thicker crystals, and two hosts' ionisation energies missed by 3% on average. Before doubtful measurements were set aside those were 25 of 29, 10 of 15 and, for three hosts, 6%. No formation energy was checked against a measurement. In r²SCAN+rVV10, and mostly in Mo and W dichalcogenides, a cell about twice as large moved formation energies and levels by 0.02 eV on average (under 1% of the mean energy or gap), though a shallow carrier's can move by 0.2. In that functional VASP repeated 49 formation energies to 0.02 eV on average (0.7% of their mean size), and 99 levels to under 0.01 eV (0.3% of the gap). In 59 cases from across this kind, a search with three times the starts found an HSE06 state that was over 0.1 eV lower (4% of a typical gap) at 10 of 195 charges, by up to 0.85 eV, though at none in a Mo or W dichalcogenide.", "definitions": "A defect counts as named while its guests stay near their sites and no other atom leaves its own by most of a bond. Other defects of the same atoms, such as swaps, weren't searched in full. Charge transition levels are thermodynamic, between the lowest shapes and spins found at each charge, and include the weakly screened energy of charging a sheet in vacuum. Of the band gaps, only the screened hybrid's and G₀W₀'s have that energy too, so a level just beyond another method's edge (a negative depth) can be inside a free sheet's gap. The screened hybrid's depths can be a few tenths of an eV too large, as its gap is mostly wider than G₀W₀'s and lacks spin–orbit coupling. A substrate or a dielectric would narrow the gap, and make donors and acceptors shallower. A carrier spreads over the cell if its mean weight on the outer half of the atoms is over 60% of that on all. A charge that is only such a carrier isn't counted, and a method that doesn't hold a charge has no value for its levels. A defect that is positive at mid-gap acts as a donor, and one that is negative as an acceptor, while a neutral one may still be a deep trap. There two charges are given where a level lies within 0.1 eV, and a neutral defect's spread carrier counts as given up. The screening length is 2π times the in-plane polarisability. One-electron levels are Kohn–Sham eigenvalues above that method's valence band, aligned by the far atoms with no charge correction. They're among the ten bands on either side of the last filled one, less those that spread over the cell. Without spin or spin–orbit coupling each holds two electrons. HSE06's solid reservoirs have r²SCAN+rVV10's cells, which are scaled to its own minimum unless they hold layers, chains or molecules. In a limit that is rich in one of the host's elements, the monolayer sets the other's, and no further compound is considered. A method in which the monolayer is unstable against its elements has no such limits. Heights count from the bent sheet, and nearest atoms are in Å from the defect's middle, with z along the normal. Moments are Hirshfeld's. A small v is a vacancy.", "notes": ["In HSE06 the level to the charge +2 lies well inside the valence band, and isn't listed."], "host_values": {"lattice_constants_Å": {"HSE06": [3.15], "r²SCAN+rVV10": [3.172], "rev-vdW-DF2": [3.17]}, "bonds_in_HSE06_Å": {"Mo–S": [2.39]}, "band_gap_eV": {"HSE06": 2.22, "screened hybrid": 2.75, "r²SCAN+rVV10": 1.77, "rev-vdW-DF2": 1.73, "r²SCAN+rVV10 with spin–orbit coupling": 1.73, "G₀W₀ from r²SCAN, on HSE06's structure": 2.49}, "valence_band_from_the_vacuum_eV": {"HSE06": -6.38, "screened hybrid": -6.66, "r²SCAN+rVV10": -6.16, "rev-vdW-DF2": -6.16, "r²SCAN+rVV10 with spin–orbit coupling": -6.12}, "static_screening_length_in_r²SCAN+rVV10_Å": 42.2, "formation_energy_eV_per_formula_unit": {"HSE06": -2.92, "r²SCAN+rVV10": -2.78, "rev-vdW-DF2": -2.68}}, "formation_energy_when_neutral_eV": {"from diamond-structure Ge and α-S": {"HSE06": 3.36, "r²SCAN+rVV10": 3.45, "rev-vdW-DF2": 3.17, "r²SCAN+rVV10 in the large cell": 3.46}, "on the two limits": "They are lower bounds, since a guest's own compounds with the host's elements may form first, which can raise them by several eV.", "Mo-rich, with Ge from diamond-structure Ge": {"HSE06": 1.9, "r²SCAN+rVV10": 2.07, "rev-vdW-DF2": 1.83}, "S-rich, with Ge from diamond-structure Ge": {"HSE06": 3.36, "r²SCAN+rVV10": 3.45, "rev-vdW-DF2": 3.17}}, "charge_with_the_Fermi_level_at_mid_gap": {"HSE06": "0", "screened hybrid": "0", "r²SCAN+rVV10": "0", "rev-vdW-DF2": "0"}, "charges_stable_within_the_gap": {"HSE06": [1, 0, -1], "screened hybrid": [1, 0, -1, -2]}, "charge_transition_levels": [{"transition": "(+1/0)", "from_the_vacuum_eV": {"HSE06": -6.18, "screened hybrid": -6.18, "r²SCAN+rVV10": -6.2, "rev-vdW-DF2": -6.13, "r²SCAN+rVV10 with spin–orbit coupling": -6.19, "r²SCAN+rVV10 in the large cell": -6.19}, "above_the_valence_band_eV": {"HSE06": 0.2, "screened hybrid": 0.48, "r²SCAN+rVV10": -0.04, "rev-vdW-DF2": 0.03, "r²SCAN+rVV10 with spin–orbit coupling": -0.07, "r²SCAN+rVV10 in the large cell": -0.03}, "below_the_conduction_band_eV": {"HSE06": 2.02, "screened hybrid": 2.28, "r²SCAN+rVV10": 1.8, "rev-vdW-DF2": 1.7, "r²SCAN+rVV10 with spin–orbit coupling": 1.8, "r²SCAN+rVV10 in the large cell": 1.8}}, {"transition": "(0/-1)", "from_the_vacuum_eV": {"HSE06": -5.04, "screened hybrid": -5.03, "r²SCAN+rVV10": -5.11, "rev-vdW-DF2": -5.01, "r²SCAN+rVV10 with spin–orbit coupling": -5.11, "r²SCAN+rVV10 in the large cell": -5.12}, "above_the_valence_band_eV": {"HSE06": 1.34, "screened hybrid": 1.63, "r²SCAN+rVV10": 1.05, "rev-vdW-DF2": 1.15, "r²SCAN+rVV10 with spin–orbit coupling": 1.02, "r²SCAN+rVV10 in the large cell": 1.04}, "below_the_conduction_band_eV": {"HSE06": 0.89, "screened hybrid": 1.12, "r²SCAN+rVV10": 0.72, "rev-vdW-DF2": 0.58, "r²SCAN+rVV10 with spin–orbit coupling": 0.71, "r²SCAN+rVV10 in the large cell": 0.72}}, {"transition": "(-1/-2)", "from_the_vacuum_eV": {"HSE06": -4.05, "screened hybrid": -4.06, "r²SCAN+rVV10": -4.07, "rev-vdW-DF2": -4.24, "r²SCAN+rVV10 with spin–orbit coupling": -4.07, "r²SCAN+rVV10 in the large cell": -4.1}, "above_the_valence_band_eV": {"HSE06": 2.32, "screened hybrid": 2.6, "r²SCAN+rVV10": 2.09, "rev-vdW-DF2": 1.92, "r²SCAN+rVV10 with spin–orbit coupling": 2.05, "r²SCAN+rVV10 in the large cell": 2.06}, "below_the_conduction_band_eV": {"HSE06": -0.1, "screened hybrid": 0.16, "r²SCAN+rVV10": -0.32, "rev-vdW-DF2": -0.19, "r²SCAN+rVV10 with spin–orbit coupling": -0.32, "r²SCAN+rVV10 in the large cell": -0.3}}], "agreement_of_the_methods": "HSE06, r²SCAN+rVV10 and rev-vdW-DF2 agree on the sign of the formation energy from the elements, and span 0.28 eV, or 8% of the largest. HSE06, screened hybrid, r²SCAN+rVV10 and rev-vdW-DF2 agree on its charge at mid-gap. From the vacuum, the 4 functionals' (+1/0) levels span 0.07 eV, or 3% of HSE06's gap. From the vacuum, the 4 functionals' (0/-1) levels span 0.10 eV, or 5% of HSE06's gap. From the vacuum, the 4 functionals' (-1/-2) levels span 0.19 eV, or 9% of HSE06's gap.", "states": [{"charge": 1, "method": "HSE06", "net_spin_μB": 1, "structure": "One Ge lies 0.69 Å outwards and 0.50 Å sideways from a site of S, with 3 Mo at 2.81 (×2) and 3.19 Å.", "largest_moments_μB": ["Mo 0.37", "Mo 0.36", "Ge 0.13", "Mo -0.07"], "Bader_charges_e": ["Ge +0.47"], "one_electron_levels_in_the_gap_eV": {"HSE06": ["0.14: up, filled, 59% on Mo, 31% on S, 11% on Ge", "1.07: up, empty, 57% on Mo, 28% on S, 15% on Ge", "1.14 (×2): down, empty, 56% on Mo, 28% on S, 16% on Ge"], "r²SCAN+rVV10 with spin–orbit coupling": ["0.09: filled", "0.58: empty", "0.63 (×2): empty"]}, "charge_correction_eV": 0.79, "nearest_atoms": ["Ge 0.00 0.00 2.18", "Mo 1.95 1.13 -0.09", "Mo 0.46 -1.55 -0.12", "Mo -1.12 1.18 -0.12", "S -1.10 -2.40 1.51", "S -2.63 0.26 1.51", "S 1.95 2.91 1.50", "S 3.49 0.24 1.50", "S -1.12 2.95 1.49", "S 1.99 -2.43 1.49", "S 0.43 0.25 -1.66"], "next_states_found": [{"higher_by_eV": {"HSE06": 0.04}, "net_spin_μB": 1, "structure": "One Ge lies 0.67 Å outwards and 0.19 Å sideways from a site of S, with 3 Mo at 2.80 and 2.93 (×2) Å."}, {"higher_by_eV": {"HSE06": 0.41}, "net_spin_μB": 3, "structure": "One Ge lies 0.31 Å outwards from a site of S, with 3 Mo at 2.63 Å."}]}, {"charge": 0, "method": "HSE06", "net_spin_μB": 2, "structure": "One Ge lies 0.54 Å outwards from a site of S, with 3 Mo at 2.79 Å.", "largest_moments_μB": ["Mo 0.42", "Mo 0.41", "Mo 0.41", "Ge 0.32"], "Bader_charges_e": ["Ge +0.28"], "one_electron_levels_in_the_gap_eV": {"HSE06": ["0.18 (×2): up, filled, 57% on Mo, 30% on S, 13% on Ge", "1.31 (×2): down, empty, 53% on Mo, 27% on S, 20% on Ge"], "r²SCAN+rVV10 with spin–orbit coupling": ["0.14 (×2): filled", "0.79 (×2): empty"]}, "nearest_atoms": ["Ge 0.00 0.00 2.04", "Mo 0.00 -1.80 -0.09", "Mo 1.56 0.90 -0.10", "Mo -1.56 0.90 -0.09", "S 1.55 -2.68 1.50", "S 3.09 0.00 1.50", "S 1.54 2.68 1.50", "S -3.10 0.00 1.50", "S -1.55 -2.68 1.50", "S -1.55 2.68 1.50", "S 0.00 0.00 -1.63"], "next_states_found": [{"higher_by_eV": {"HSE06": 0.11}, "net_spin_μB": 0, "structure": "One Ge lies 0.54 Å outwards and 0.13 Å sideways from a site of S, with 3 Mo at 2.71 and 2.83 (×2) Å. Its moments are opposed (a broken-symmetry state), so this isn't a true gap between multiplets."}, {"higher_by_eV": {"HSE06": 0.17}, "net_spin_μB": 0, "structure": "One Ge lies 0.54 Å outwards and 0.19 Å sideways from a site of S, with 3 Mo at 2.69 and 2.84 (×2) Å."}]}, {"charge": -1, "method": "HSE06", "net_spin_μB": 1, "structure": "One Ge lies 0.11 Å outwards from a site of S, with 3 Mo at 2.52 Å.", "largest_moments_μB": ["Ge 0.57", "Mo 0.08", "Mo 0.08", "Mo 0.08"], "Bader_charges_e": ["Ge +0.10"], "one_electron_levels_in_the_gap_eV": {"HSE06": ["0.11: up, filled, 48% on Mo, 27% on Ge, 26% on S", "0.25 (×2): up, filled, 61% on Mo, 27% on S, 11% on Ge", "0.00: down, filled, 57% on Mo, 42% on S", "0.37 (×2): down, filled, 57% on Mo, 27% on S, 16% on Ge", "1.66: down, empty, 47% on Ge, 33% on Mo, 21% on S"], "r²SCAN+rVV10 with spin–orbit coupling": ["0.03: filled", "0.12: filled", "0.20: filled", "0.28: filled", "0.32: filled", "0.38: filled", "1.20: empty"]}, "charge_correction_eV": 0.74, "nearest_atoms": ["Ge 0.00 0.00 1.66", "Mo 0.00 -1.88 -0.01", "Mo 1.63 0.94 -0.01", "Mo -1.63 0.94 -0.02", "S 0.00 0.00 -1.49", "S 1.58 -2.74 1.55", "S 3.16 0.00 1.55", "S -1.58 -2.74 1.55", "S -1.58 2.74 1.55", "S 1.58 2.74 1.55", "S -3.16 0.00 1.55"], "next_states_found": [{"higher_by_eV": {"HSE06": 0.02}, "net_spin_μB": 1, "structure": "One Ge lies 0.43 Å outwards and 0.09 Å sideways from a site of S, with 3 Mo at 2.68, 2.70 and 2.76 Å."}]}, {"charge": -2, "method": "HSE06", "net_spin_μB": 0, "structure": "One Ge lies 0.33 Å outwards from a site of S, with 3 Mo at 2.65 Å.", "Bader_charges_e": ["Ge +0.05"], "one_electron_levels_in_the_gap_eV": {"HSE06": ["0.11: filled, 57% on Mo, 42% on S", "0.72: filled, 49% on Ge, 33% on Mo, 18% on S", "0.86 (×2): filled, 56% on Mo, 27% on S, 17% on Ge"], "r²SCAN+rVV10 with spin–orbit coupling": ["0.01 (×2): filled", "0.13 (×2): filled", "0.69 (×2): filled", "0.82 (×4): filled"]}, "charge_correction_eV": 3.11, "nearest_atoms": ["Ge 0.00 0.00 1.85", "Mo 0.00 -1.83 -0.05", "Mo -1.59 0.92 -0.05", "Mo 1.59 0.92 -0.06", "S 0.00 0.00 -1.57", "S -1.56 2.70 1.52", "S 1.56 -2.70 1.52", "S 3.12 0.00 1.52", "S 1.56 2.70 1.52", "S -3.12 0.00 1.52", "S -1.56 -2.70 1.52"]}], "lowest_neutral_shapes_of_the_search": [{"method": "r²SCAN+rVV10, roughly, in the small cell", "above_the_lowest_eV": 0.0, "net_spin_μB": 2, "structure": "One Ge lies 0.52 Å outwards from a site of S, with 3 Mo at 2.79 Å."}, {"method": "r²SCAN+rVV10, roughly, in the small cell", "above_the_lowest_eV": 0.24, "net_spin_μB": 2, "structure": "One Ge lies 0.19 Å outwards and 0.09 Å sideways from a site of S, with 3 Mo at 2.54 (×2) and 2.63 Å."}, {"method": "r²SCAN+rVV10, roughly, in the small cell", "above_the_lowest_eV": 0.38, "net_spin_μB": 0, "structure": "One Ge lies 0.15 Å inwards from a site of S, with 3 Mo at 2.43 Å."}], "run_times": ["r²SCAN+rVV10 single point in our DFT code (48 atoms): 16 s on 4 vCPUs (AMD EPYC).", "r²SCAN+rVV10 rough relaxations of the search, up to eight in turn, in our DFT code, 20 runs (48 atoms): 57 to 662 s each on 4 vCPUs (AMD EPYC, Intel Xeon).", "relaxations with a learned potential, and not DFT (48 atoms): 2 s on one shared H100.", "relaxations with the learned potential PET-MAD, and not DFT (48 atoms): 75 s on 16 vCPUs (AMD EPYC).", "r²SCAN+rVV10 single point in our DFT code, 7 runs (108 atoms): 25 to 81 s each on 16 vCPUs (AMD EPYC).", "r²SCAN+rVV10 relaxation in our DFT code, 10 runs (108 atoms): 46 to 121 s each on 16 vCPUs (AMD EPYC, Intel Xeon).", "HSE06 single point in our DFT code (108 atoms): 13 s on one H200.", "HSE06 relaxation in our DFT code, 9 runs (108 atoms): 10 to 29 s each on one H200.", "HSE06 relaxation in our DFT code, 7 runs (108 atoms): 119 to 245 s each on 16 vCPUs (AMD EPYC).", "HSE06 search for a lower electronic state in our DFT code, 5 runs (108 atoms): 25 to 39 s each on one H200.", "HSE06 search for a lower electronic state in our DFT code, 3 runs (108 atoms): 463 to 645 s each on 32 vCPUs (AMD EPYC).", "r²SCAN+rVV10 search for a lower electronic state in our DFT code, 8 runs (108 atoms): 152 to 863 s each on 16 vCPUs (AMD EPYC, Intel Xeon).", "screened hybrid single point in our DFT code (108 atoms): 22 s on one H200.", "screened hybrid single point with a search for a lower electronic state in our DFT code, 5 runs (108 atoms): 30 to 68 s each on one H200.", "rev-vdW-DF2 single point in our DFT code (108 atoms): 21 s on 16 vCPUs (AMD EPYC).", "rev-vdW-DF2 relaxation with a search for a lower electronic state in our DFT code, 5 runs (108 atoms): 67 to 189 s each on 16 vCPUs (AMD EPYC).", "r²SCAN+rVV10 spin–orbit single point in our DFT code (108 atoms): 10 s on one H200.", "r²SCAN+rVV10 spin–orbit single point with a search for a lower electronic state in our DFT code, 4 runs (108 atoms): 16 to 29 s each on one H200.", "r²SCAN+rVV10 single point in our DFT code (243 atoms): 14 s on one H200.", "r²SCAN+rVV10 relaxation in our DFT code, 5 runs (243 atoms): 17 to 28 s each on one H200.", "r²SCAN+rVV10 spin–orbit single point with a search for a lower electronic state in our DFT code (108 atoms): 34 s on one H100."]}